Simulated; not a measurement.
{"formula": "Y2Ir4Ga3Ge", "space_group": "P-4m2", "property": "Bader charges", "method": {"name": "r²SCAN, with Bader's analysis of the density", "program": "our DFT code", "known_error": "In our tests on over 100 crystals, our DFT code's and VASP's mean charges of an element differed by 0.01 e in the median, and by about 0.3 e at most, in perchlorates, where our DFT code's match a calculation with all the electrons."}, "notes": ["Sites are numbered by element in the order of the structure's list, and are given only where an element's atoms differ by 0.05 e or more.", "A Bader charge is not an oxidation state: in a salt it's usually smaller, and in an alloy it also counts how the atoms share the space.", "Our own script averages the atoms' charges, and gives any maximum of the density on a bond between two like atoms of a non-metal or metalloid to those atoms.", "Electrons between the atoms, as in an electride, count as an atom's unless the density has a maximum there.", "The values leave out spin–orbit coupling."], "values": {"mean_charges_e": {"Y": 1.87, "Ir": -1.35, "Ga": 0.45, "Ge": 0.32}, "charges_of_unlike_sites_e": {"Ir1": -1.15, "Ir2": -1.15, "Ir3": -1.55, "Ga1": 0.52, "Ga2": 0.42}, "mean_basin_volumes_Å3": {"Y": 15.3, "Ir": 23.6, "Ga": 13.0, "Ge": 15.3}}, "structure": {"cell": {"a": 4.255, "c": 9.908}, "sites": [["Y", "2g", 0, 0.5, 0.2364], ["Ir", "1a", 0, 0, 0], ["Ir", "1b", 0.5, 0.5, 0], ["Ir", "2g", 0, 0.5, 0.6269], ["Ga", "1c", 0.5, 0.5, 0.5], ["Ga", "2g", 0, 0.5, 0.8719], ["Ge", "1d", 0, 0, 0.5]], "relaxed_in": "r²SCAN", "starting_structure": "a calculated one from the Alexandria database"}, "ground_state": {"method": "r²SCAN", "program": "our DFT code", "energy_above_hull_meV_per_atom": 39, "magnetic_order": "none"}, "run_times": {"this_property": ["Our DFT code, r²SCAN single point with Bader charges (10 atoms, 486 k-points): 44 s on 4 vCPUs (AMD EPYC)."]}}